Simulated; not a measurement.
{"formula": "TaFeRuGe", "space_group": "F-43m", "property": "plasma frequency and Fermi velocity", "method": {"name": "r²SCAN", "program": "The DFT code and BoltzTraP2 26.3.1", "known_error": "In our tests on 28 metals, its plasma frequencies missed the measured ones by 13% in the median and were mostly too high, most of all in the magnets Fe and FeSn, at 1.7 and 2.6 times the measured."}, "notes": ["BoltzTraP2 interpolated the bands from 432 irreducible k-points. The sums over the Fermi surface are at 300 K, without spin–orbit coupling, averaged over magnetic domains. The plasma frequency is Drude's, unscreened. All electrons are taken to have one mean free path λ, which isn't calculated. Correlations that make electrons heavier are left out.", "These are the figures of the magnetic order that is given, and can change much with that order.", "The remaining notes are on the crystal's structure and ground state.", "r²SCAN puts the magnetic metals Cr, Fe and Co too low in energy beside many of their compounds, so one that has been made can seem unstable, most of all where that element is among its competing phases.", "r²SCAN can give a metal moments that are too large, or that the real one lacks, and can choose the wrong order."], "caution": "The crystal's structure or ground state is in some doubt; see the notes after the results.", "values": {"plasma_frequency_eV": 2.64, "rms_fermi_velocity_1e5_m_per_s": 3.59, "resistivity_times_mean_free_path_1e-16_ohm_m2": 26.1}, "structure": {"cell": {"a": 6.077}, "sites": [["Ta", "4a", 0, 0, 0], ["Fe", "4c", 0.25, 0.25, 0.25], ["Ru", "4d", 0.75, 0.75, 0.75], ["Ge", "4b", 0.5, 0.5, 0.5]], "relaxed_in": "r²SCAN", "starting_structure": "a calculated one from the Open Quantum Materials Database"}, "ground_state": {"method": "r²SCAN", "program": "dft", "energy_above_hull_meV_per_atom": 102, "magnetic_order": "antiferromagnetic"}, "notes_on_the_results": {"notes": ["On their own k-mesh, these sums have 0.29 states per eV and atom at the Fermi level.", "The remaining notes are on the crystal's structure and ground state.", "In its magnetic order, a distortion strains the crystal by up to 1.2%, which is averaged out in the structure that is given."]}, "run_times": {"this_property": ["r²SCAN single point with band energies, 5 runs (8 atoms, 768 k-points, spin-polarised): from 21 s (bands at 75 k-points) to 47 s (bands at 432 k-points) on 16 vCPUs (Intel Xeon), summing to 3.0 min.", "BoltzTraP2, band interpolation and Boltzmann transport, 3 runs (8 atoms, 10 bands): from 4 s (75 irreducible k-points) to 4 s (432 irreducible k-points) on 4 vCPUs (AMD EPYC), summing to 12 s.", "Together these used 48 vCPU-minutes."]}}